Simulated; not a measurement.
{"material": "amorphous SiO₂/largely crystalline HfO₂ with an oxide layer of 50% Gd and 50% Tm", "family": "dipole layers between amorphous silica and largely crystalline hafnia", "design": {"dopant": "Tm", "codopant": "Gd", "share": 50}, "added_cations_1e14_per_cm2": {"Gd": 3.63, "Tm": 3.63}, "method": "Learned potentials made this structure. NEP89 quenched the two films, and PET-MAD relaxed them, and then, with every mass set to 25 u, melted the middle of the stack at 5000 K, held it at 3200 K for 4.5 ps, cooled it to 1400 K in 9 ps and then to 100 K, and relaxed it. r²SCAN in VASP at 420 eV (PAW, Γ point, dipole correction) then relaxed it for up to 12 steps, towards 0.12 eV/Å. Atoms tagged 0 stayed where the potentials put them, and those tagged 2 moved as one body. A threshold shift is the vacuum step of a blank, which is the same stack with a layer of HfO₂, less this stack's. The learned potential is poor for open 4f shells, so it melted Y in place of Gd, and only the DFT relaxation tells the two apart. There Gd is trivalent, with its 4f electrons held in the core, so their levels are left out of the gap. The learned potential is poor for open 4f shells, so it melted Lu in place of Tm, and only the DFT relaxation tells the two apart. There Tm is trivalent, with its 4f electrons held in the core, so their levels are left out of the gap. Our DFT code has no PAW file of Eu, Gd or Yb with 4f in the core, so VASP calculated these cells. The undoped ones are our DFT code's.", "check_against_measurements": "This method missed its check: for six elements, differences between mean shifts were 0.32 V off, where 0.25 was allowed and predicting no change gives 0.44. That supports a large change's direction, and not its size. The other quantities are unchecked. Measured with Gd alone, in other stacks: about −0.35 V from a cap of unknown dose, though +0.11 V without the gate's silicon overlayer (Caraveo-Frescas et al., Applied Physics Letters, 2012). No measured shift was compared for Tm.", "limits": "There is no silicon channel, gate metal or fixed charge, and the layer was put at the interface by hand. The potentials have no explicit long-range electrostatics. PET-MAD's energies favour large dipoles more than r²SCAN's do, so it probably exaggerates differences between layers. The slab's free faces can set its gap. The melt's height is fixed by an assumed volume for each oxide, which the added thickness mostly repeats.", "note": "This is one small glass. Its step scatters from glass to glass by 0.6 to 1.2 V, depending on the layer, so only the mean of many is a prediction. A state's shares are of its weight inside VASP's PAW spheres, and another division would give other shares.", "caution": "Some of these results are doubtful; see the notes after them.", "zero_of_the_shifts": "The blank only adds HfO₂ to HfO₂, which should shift nothing, yet its vacuum step lies 0.26 ± 0.05 V from that of the stack with no layer, for an unknown cause. So the zero of these shifts is unsure by about that much, and those from the blank were mostly more negative than the measured ones.", "threshold_shift_of_all_cells_V": {"mean": -0.281, "standard_error": 0.082, "cells": 128, "mean_from_the_stack_with_no_layer": -0.016}, "r2SCAN": {"vacuum_step_hafnia_less_silica_eV": -1.559, "slab_gap_eV": 4.069, "highest_filled_state_shares": {"O": 0.9, "Si": 0.0, "Hf": 0.03, "Tm": 0.06, "Gd": 0.01}, "lowest_empty_state_shares": {"O": 0.13, "Si": 0.0, "Hf": 0.86, "Tm": 0.0, "Gd": 0.01}, "threshold_shift_V": 0.825, "largest_force_left_eV_per_angstrom": 3.156, "dopants": {"Gd": {"effective_coordination_number": 5.12, "oxygen_bond_angstrom": 2.291, "share_of_its_oxygens_on_Si": 0.58, "share_of_its_oxygens_on_Hf": 0.58}, "Tm": {"effective_coordination_number": 5.04, "oxygen_bond_angstrom": 2.189, "share_of_its_oxygens_on_Si": 0.3, "share_of_its_oxygens_on_Hf": 0.85}}, "Si_O_Si_bridges": 42, "oxygens_on_one_Si": 13, "O_O_bonds": 0}, "structure_from_the_learned_potentials": {"cell_angstrom": [10.5, 10.5, 29.0], "elements": "O O Si O O O O O O O Si O O O Si Si O O Si Si O O Si Si O O Si O Si Si O Si Si Si Si Si O Si Si O Si O Si O O O O O Si O O O O O O Si O O O O O O O Si O O Si O O O O O O Hf Hf Hf O O O Hf O O O O O Hf O O O Hf Hf Hf O O O Hf O O O O O Hf O O O O O O O Hf O O O O Hf O Hf O O Hf Hf O O O Hf O O O O O Hf O Hf Hf Hf Hf O Hf O O O Hf O Hf O O Tm Tm Tm Gd O Gd O Gd O O O O O O Gd Tm O O", "tags": "10100010110100101111011010000011100011111111101011110000100000100001011122112221211122111112122221211212212122121111121221112222222111121112222111111111111111111111", "positions_angstrom": [[8.621, 9.013, 10.118], [10.096, 2.97, 6.219], [2.358, 10.165, 11.33], [10.276, 7.886, 8.342], [8.275, 9.634, 7.698], [0.673, 5.413, 7.46], [7.665, 3.58, 10.456], [6.567, 9.819, 5.553], [1.164, 6.374, 9.932], [1.649, 0.058, 12.739], [7.968, 6.648, 6.568], [3.728, 4.22, 12.983], [10.433, 0.871, 7.763], [6.603, 4.826, 8.56], [6.89, 7.019, 12.312], [10.237, 1.318, 6.208], [6.453, 2.307, 15.994], [9.0, 2.206, 13.589], [7.916, 10.432, 10.586], [1.916, 6.836, 11.293], [8.426, 7.992, 5.712], [2.966, 1.444, 11.106], [3.852, 4.731, 11.451], [3.906, 7.888, 8.118], [3.442, 6.291, 11.321], [9.047, 0.356, 5.584], [1.273, 0.52, 8.594], [5.052, 3.951, 6.738], [8.095, 9.594, 6.086], [8.754, 8.41, 8.65], [5.343, 4.548, 10.917], [5.143, 9.161, 10.781], [3.037, 2.443, 9.812], [2.573, 0.771, 6.054], [4.541, 2.48, 7.189], [5.128, 10.182, 6.219], [1.891, 8.438, 11.52], [9.84, 3.3, 12.801], [8.243, 9.537, 13.518], [8.154, 7.87, 13.026], [6.735, 4.847, 10.188], [5.829, 8.1, 11.787], [4.919, 1.997, 16.24], [2.88, 3.915, 10.452], [1.236, 6.344, 12.693], [2.347, 10.496, 7.49], [9.316, 4.758, 13.403], [4.578, 6.407, 7.969], [9.0, 2.85, 9.947], [10.007, 3.042, 11.196], [7.341, 6.146, 10.999], [8.554, 1.255, 9.862], [7.896, 7.128, 8.137], [5.435, 1.147, 6.901], [3.135, 2.264, 6.393], [9.962, 4.317, 7.181], [8.25, 10.419, 12.154], [4.354, 2.448, 8.795], [2.32, 7.533, 7.879], [6.473, 6.124, 6.21], [8.878, 5.3, 6.457], [1.109, 0.936, 5.373], [4.34, 8.45, 9.562], [0.96, 6.769, 8.354], [9.624, 3.639, 8.628], [4.681, 8.892, 7.104], [5.628, 5.337, 7.361], [1.739, 2.058, 8.944], [3.78, 10.468, 5.295], [9.664, 9.658, 14.301], [2.373, 5.365, 15.63], [1.411, 10.172, 9.937], [5.721, 5.728, 21.695], [6.976, 2.226, 23.276], [8.443, 4.353, 18.307], [5.475, 2.333, 19.557], [8.444, 5.73, 21.881], [5.722, 2.227, 21.694], [5.684, 0.477, 23.651], [3.085, 7.577, 17.155], [5.682, 7.483, 23.65], [9.158, 2.414, 18.278], [4.376, 4.005, 20.101], [4.296, 7.464, 15.542], [0.429, 3.979, 23.643], [9.56, 7.478, 22.169], [1.21, 1.448, 17.698], [9.888, 7.513, 20.026], [1.856, 7.226, 19.043], [5.671, 9.285, 19.587], [8.547, 0.389, 18.329], [6.978, 9.225, 23.276], [9.928, 9.224, 17.942], [3.196, 2.229, 21.89], [5.724, 9.223, 21.693], [9.559, 3.978, 22.168], [0.43, 0.478, 23.643], [7.61, 7.676, 16.373], [8.446, 9.227, 21.882], [7.338, 6.18, 18.871], [4.335, 2.312, 17.828], [4.308, 7.481, 22.18], [0.071, 3.82, 15.806], [8.126, 7.476, 23.699], [2.871, 3.978, 23.703], [9.876, 5.861, 18.021], [5.683, 3.981, 23.651], [1.928, 9.336, 17.74], [8.123, 3.978, 23.695], [1.721, 9.227, 23.276], [4.859, 7.502, 20.102], [0.429, 7.478, 23.643], [4.485, 0.436, 16.12], [9.75, 4.076, 20.071], [5.419, 5.65, 19.414], [1.487, 3.903, 18.812], [0.472, 2.172, 19.488], [0.472, 5.722, 21.686], [6.665, 0.848, 18.829], [1.722, 5.726, 23.275], [6.978, 5.728, 23.276], [1.726, 0.424, 19.875], [4.479, 0.439, 20.029], [7.502, 9.026, 18.893], [9.559, 0.479, 22.17], [3.194, 9.231, 21.89], [2.87, 0.479, 23.705], [3.195, 5.73, 21.889], [0.469, 2.226, 21.688], [8.125, 0.477, 23.698], [4.31, 0.479, 22.182], [6.695, 3.805, 19.108], [0.607, 10.361, 16.147], [0.789, 9.106, 19.51], [8.629, 7.536, 18.083], [4.31, 3.981, 22.179], [10.211, 6.809, 14.942], [0.701, 5.207, 14.421], [4.257, 6.031, 17.859], [0.471, 9.224, 21.688], [8.442, 2.228, 21.882], [1.723, 2.228, 23.274], [2.868, 7.478, 23.704], [0.669, 5.666, 19.556], [1.563, 1.337, 15.256], [4.525, 8.961, 17.918], [8.589, 2.544, 15.574], [1.883, 3.25, 16.645], [8.218, 6.156, 14.885], [0.787, 8.463, 13.547], [1.682, 8.801, 15.418], [5.753, 9.044, 15.855], [6.934, 9.85, 14.352], [2.542, 2.001, 13.399], [9.688, 0.452, 19.99], [9.148, 0.632, 16.437], [7.978, 4.582, 16.378], [3.894, 2.998, 15.393], [3.961, 9.848, 11.599], [6.311, 10.217, 10.303], [4.399, 5.268, 14.818], [3.174, 0.418, 18.219], [0.947, 3.418, 13.226], [6.346, 6.135, 13.59]]}, "structure_after_r2SCAN": {"cell_angstrom": [10.5, 10.5, 29.0], "elements": "O O Si O O O O O O O Si O O O Si Si O O Si Si O O Si Si O O Si O Si Si O Si Si Si Si Si O Si Si O Si O Si O O O O O Si O O O O O O Si O O O O O O O Si O O Si O O O O O O Hf Hf Hf O O O Hf O O O O O Hf O O O Hf Hf Hf O O O Hf O O O O O Hf O O O O O O O Hf O O O O Hf O Hf O O Hf Hf O O O Hf O O O O O Hf O Hf Hf Hf Hf O Hf O O O Hf O Hf O O Tm Tm Tm Gd O Gd O Gd O O O O O O Gd Tm O O", "tags": "10100010110100101111011010000011100011111111101011110000100000100001011122112221211122111112122221211212212122121111121221112222222111121112222111111111111111111111", "positions_angstrom": [[8.588, 9.028, 10.108], [10.096, 2.97, 6.219], [2.358, 10.25, 11.341], [10.276, 7.886, 8.342], [8.275, 9.634, 7.698], [0.673, 5.413, 7.46], [7.719, 3.616, 10.482], [6.567, 9.819, 5.553], [1.169, 6.38, 9.919], [1.661, 0.081, 12.776], [7.968, 6.648, 6.568], [3.696, 4.244, 12.921], [10.433, 0.871, 7.763], [6.603, 4.826, 8.56], [6.87, 7.091, 12.18], [10.237, 1.318, 6.208], [6.523, 1.776, 16.754], [9.058, 2.048, 13.586], [7.843, 10.459, 10.485], [1.979, 6.878, 11.221], [8.426, 7.992, 5.712], [2.935, 1.49, 11.108], [3.871, 4.749, 11.404], [3.906, 7.888, 8.118], [3.494, 6.321, 11.253], [9.047, 0.356, 5.584], [1.273, 0.52, 8.594], [5.052, 3.951, 6.738], [8.095, 9.594, 6.086], [8.754, 8.41, 8.65], [5.38, 4.557, 10.919], [5.103, 9.232, 10.721], [3.026, 2.471, 9.799], [2.573, 0.771, 6.054], [4.541, 2.48, 7.189], [5.128, 10.182, 6.219], [1.94, 8.469, 11.485], [9.865, 3.11, 12.714], [8.13, 9.594, 13.414], [8.129, 7.934, 12.907], [6.762, 4.849, 10.178], [5.812, 8.166, 11.687], [4.889, 1.946, 16.27], [2.906, 3.971, 10.371], [1.251, 6.316, 12.564], [2.347, 10.496, 7.49], [9.263, 4.584, 13.246], [4.578, 6.407, 7.969], [8.985, 2.814, 9.896], [10.034, 2.847, 11.122], [7.358, 6.202, 10.902], [8.462, 1.261, 9.734], [7.896, 7.128, 8.137], [5.435, 1.147, 6.901], [3.135, 2.264, 6.393], [9.962, 4.317, 7.181], [8.119, 10.488, 12.064], [4.354, 2.448, 8.795], [2.32, 7.533, 7.879], [6.473, 6.124, 6.21], [8.878, 5.3, 6.457], [1.109, 0.936, 5.373], [4.27, 8.499, 9.55], [0.96, 6.769, 8.354], [9.624, 3.639, 8.628], [4.681, 8.892, 7.104], [5.628, 5.337, 7.361], [1.742, 2.066, 8.921], [3.78, 10.468, 5.295], [9.568, 9.736, 14.19], [2.248, 5.226, 15.319], [1.382, 10.207, 9.961], [5.072, 5.971, 21.464], [6.327, 2.469, 23.046], [7.802, 4.593, 18.076], [5.028, 2.494, 19.424], [7.795, 5.974, 21.651], [5.072, 2.47, 21.464], [5.035, 0.721, 23.421], [2.579, 7.895, 16.967], [5.033, 7.726, 23.42], [8.602, 2.698, 17.987], [3.818, 4.151, 19.897], [4.023, 7.558, 15.558], [-0.22, 4.222, 23.412], [8.911, 7.722, 21.939], [0.747, 1.915, 17.651], [9.15, 7.745, 19.831], [1.129, 7.567, 18.888], [5.054, 9.575, 19.36], [7.821, 0.714, 17.945], [6.329, 9.468, 23.046], [9.096, 9.476, 17.85], [2.547, 2.472, 21.66], [5.075, 9.467, 21.462], [8.909, 4.222, 21.938], [-0.219, 0.721, 23.413], [7.382, 7.624, 16.053], [7.797, 9.471, 21.652], [6.624, 6.454, 18.615], [3.957, 2.249, 17.68], [3.659, 7.724, 21.95], [-0.124, 3.945, 15.702], [7.476, 7.72, 23.469], [2.221, 4.222, 23.472], [9.182, 6.113, 17.775], [5.033, 4.224, 23.421], [1.139, 9.661, 17.55], [7.474, 4.222, 23.464], [1.072, 9.471, 23.046], [4.284, 7.762, 19.88], [-0.221, 7.722, 23.413], [4.337, 0.568, 15.612], [9.057, 4.346, 19.834], [4.763, 5.867, 19.236], [0.897, 4.278, 18.742], [-0.229, 2.461, 19.288], [-0.177, 5.966, 21.456], [6.279, 0.921, 19.334], [1.073, 5.97, 23.044], [6.328, 5.972, 23.046], [1.041, 0.629, 19.745], [3.845, 0.669, 19.837], [6.521, 9.388, 17.939], [8.91, 0.723, 21.94], [2.544, 9.474, 21.66], [2.22, 0.722, 23.475], [2.545, 5.973, 21.658], [-0.18, 2.47, 21.458], [7.476, 0.72, 23.467], [3.661, 0.723, 21.951], [6.075, 4.044, 18.848], [0.266, 10.519, 15.853], [0.006, 9.41, 19.307], [7.951, 7.792, 17.889], [3.661, 4.224, 21.949], [10.17, 6.771, 14.659], [0.628, 5.148, 14.15], [3.531, 6.196, 17.753], [-0.178, 9.467, 21.458], [7.793, 2.471, 21.652], [1.074, 2.471, 23.044], [2.219, 7.722, 23.473], [-0.01, 5.983, 19.335], [1.604, 1.403, 15.388], [3.757, 9.324, 17.782], [8.539, 2.769, 15.485], [1.685, 3.619, 16.747], [8.159, 6.169, 14.71], [0.699, 8.432, 13.429], [1.524, 8.769, 15.37], [5.524, 9.166, 15.775], [6.84, 9.887, 14.268], [2.719, 1.966, 13.543], [9.005, 0.746, 19.683], [9.006, 0.863, 16.237], [7.428, 4.606, 16.089], [4.337, 3.199, 15.347], [3.964, 9.916, 11.594], [6.251, 10.252, 10.158], [4.386, 5.423, 14.736], [2.447, 0.678, 18.158], [0.958, 3.28, 13.173], [6.308, 6.204, 13.438]]}, "notes_on_the_results": {"known_limit": "Where our DFT code holds a lanthanide's 4f shell in the core, it uses pslibrary's PAW files with an added f projector. That projector was set by agreement with VASP, so a repeat in VASP isn't wholly independent. "}, "run_times": ["melt and quench of 2 cells with the learned potential PET-MAD, 64 runs (164 atoms): 3,252 to 5,712 s each on 4 vCPUs (AMD EPYC, Intel Xeon).", "r²SCAN relaxation in VASP, 128 runs (164 atoms): 1,380 to 11,804 s each on 16 vCPUs (AMD EPYC, Intel Xeon).", "HSE06 single point in VASP, 4 runs (164 atoms): 1,364 to 2,276 s each on 16 vCPUs (AMD EPYC)."]}